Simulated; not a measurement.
{"formula": "Sr3SF3", "space_group": "R-3", "property": "band gap", "method": {"name": "HSE06, without phonons or spin–orbit coupling, but for the values that name the coupling", "program": "dft", "known_error": "In our tests on 150 semiconductors to which it gave 1 to 4 eV, HSE06 missed the measured gap by 0.3 eV on average, and was up to about 1 eV too narrow in ionic ones."}, "notes": ["HSE06's band edges were sought on its k-mesh, at points where the ground state's bands lie at or near their edges, and where its own levels pointed to a narrower gap. So a place that symmetry doesn't fix is usually taken from those bands, and is only rough.", "Coordinates of k are in the reciprocal axes of the conventional cell."], "structure": {"cell": {"a": 7.192, "c": 20.649}, "sites": [["Sr", "18f", -0.0002, 0.3307, 0.4142], ["S", "6c", 0, 0, 0.1666], ["F", "18f", -0.0006, 0.3344, 0.6268]], "relaxed_in": "r²SCAN", "starting_structure": "a calculated one from the Alexandria database"}, "values": {"band_gap_eV": 1.54, "gap_type": "indirect", "valence_top_at": "zone-boundary point k = (0, 0.5, 1)", "conduction_bottom_at": "zone-boundary point k = (0, 0, 1.5)", "least_direct_gap_eV": 1.81, "least_direct_gap_at": "near k = (0.26, −0.13, 1.49)", "band_gap_with_spin_orbit_eV": 1.54}, "ground_state": {"method": "r²SCAN", "program": "dft", "energy_above_hull_meV_per_atom": 60, "band_gap_eV": 1.13, "magnetic_order": "none"}, "notes_on_the_results": {"notes": ["Spin–orbit coupling doesn't change the gap in r²SCAN on this structure, and so is taken not to change HSE06's."]}, "run_times": {"this_property": ["HSE06 single point with band energies (14 atoms, 4×4×4 k-mesh, bands at 1 k-point): 22 s on 16 vCPUs (AMD EPYC).", "r²SCAN+SOC single point with band energies (14 atoms, 50 k-points, with a search for the band edges over many further k-points): 12 s on 16 vCPUs (AMD EPYC).", "Together these used 9.1 vCPU-minutes.", "Of these, the runs added for a study of the band edges with spin–orbit coupling (methods run: r²SCAN+SOC) used 3.2 vCPU-minutes.", "A calculation may also rest on runs that weren't added for it."]}}